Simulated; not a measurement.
{"title": "H₂(g) + CH₃* → H* + CH₄(g), at a surface In atom on otherwise H-covered InN(0001)", "sort": "exchange with a surface group", "process": "epitaxy on InN from the vapour, or its doping, pretreatment or contamination", "equation": "H₂(g) + CH₃* → H* + CH₄(g)", "surface": "H-covered InN(0001): the face that ends in In. Three top atoms in four bear H, except at the reacting site. The site is two neighbouring top atoms (In and In), of which the first bears CH₃ and the second H. The step takes place at the first of those two atoms. In the equation, * marks a group on the surface.", "molecules": ["hydrogen"], "series": [{"series": "exchange with a surface group, as the crystal changes (reaction: H₂(g) + CH₃* → H* + CH₄(g); face: (0001); cover of the other sites: H; other atom's group: H)", "what_changes": "the crystal", "here": "InN, at a surface In atom, with one top atom in four uncovered"}, {"series": "exchange with a surface group, as the reaction changes (crystal: InN; face: (0001); cover of the other sites: H; other atom's group: H; at a surface In atom, with one top atom in four uncovered)", "what_changes": "the reaction", "here": "H₂(g) + CH₃* → H* + CH₄(g)"}], "method": {"slab": "The slab has 8 atomic layers, and was built at the bulk's r²SCAN+rVV10 lattice constants. Its lowest two layers are held, as is the underside's ending of H on three dangling bonds in four and BF₃ on the fourth. The top's reconstruction and cover were chosen, and weren't tested against others. For this record DFT relaxed all but the 45 held atoms of the slab's 129 (In₄₈B₃CH₂₀N₄₈F₉), in a periodic cell of 12.25 by 12.25 Å at 120° (1.30 nm²) that is 27.5 Å high.", "dft": "Plane-wave PAW DFT in our DFT code, with a cutoff of 570 eV (around which the plane waves fade out), a 2×2 mesh of k-points shifted from Γ by 0.5 and 0.5 of a step, Gaussian smearing of 0.02 eV and a dipole correction. Each gas is one molecule in a box, at the same cutoff. Structures were converged on r²SCAN+rVV10's own forces, to 0.03 eV/Å unless a doubt says otherwise, by our optimiser, in which a learned potential only chooses the next point. Each energy is then a single point with a search for lower electronic states, magnetic ones included. The values in HSE06-D3(BJ), rev-vdW-DF2, RPBE and ωB97M-V are such single points on r²SCAN+rVV10's structures, and not those methods' own minima or saddles. RPBE has no dispersion term, so can put a state that dispersion binds, as it does a large adsorbed molecule, far too high.", "search": "Paths were searched with the potential PET-MAD (PET-MAD-S 1.6, learned from r²SCAN without spin), with D3(BJ) added. From 1 choice of reacting atoms it relaxed 103 poses with the bonds half made, tried to climb from 9 of them to saddles, and drove the bonds from 10 other starts, and found 19 paths, repeats included. One of the lowest paths was then tried in DFT. Each saddle has a negative curvature in DFT, and was followed down on both sides. A lower path, or another reaction altogether, may exist. Any barrier between the gas and the path's start wasn't searched for in DFT.", "zero_point_terms": "They are harmonic, from the vibrations of 10 atoms at and around the reacting bonds, with all the others held. Each is for r²SCAN+rVV10's own states, and needn't suit a method whose value is between others.", "warnings": "The optimiser's points go through the program's interface for dynamics, which can warn of a trajectory's energy whenever the search jumps to an unrelated structure. A real change of electronic state at a given structure shows against its single point, and is then listed as a doubt."}, "known_errors": ["This sort of step hasn't been checked against measurements. Where 17 of our saddles' energies from the gas were set against experiments, mostly for small molecules on silicon and metals, r²SCAN+rVV10 was off by 0.38 eV on average (70% of their mean size), and too low in 16. On the same structures the error was 0.30 eV (55%) in rev-vdW-DF2, 0.28 eV (51%) in RPBE.", "In 94 random steps of this kind, a second search with two to four times the tries found a path more than 0.1 eV lower, or one with no barrier, in 6, where barriers averaged 1.0 eV. Six slower ones hadn't ended, and neither search can find a mechanism that wasn't among its routes.", "On our structures, mostly of non-metals, VASP's single points repeated 133 of r²SCAN+rVV10's barriers to 0.008 eV on average (1% of their mean size), and 159 reaction energies to 0.012 eV (1%). A finer k-mesh moved such values by under 0.01 eV on average (under 1%), and by 0.17 eV at most.", "Energies are electronic ones, extrapolated to no smearing, with no zero-point, thermal or entropy terms and no spin–orbit coupling. They hold for this slab and coverage, and the slab's size wasn't varied for this case."], "reacting_bonds": {"site_and_mechanism": "the molecule's H atom bonds to the surface group's C atom, and the rest of the molecule stays on the surface", "bonds_to_form": ["H131–C126"], "bonds_to_break": ["H130–H131", "In6–C126"], "pairs_that_the_search_drew_together": ["H130–In6"]}, "outcome": "One saddle was found on the path.", "values": [{"quantity": "barrier", "definition": "The energy of the saddle less that of the path's start.", "eV": {"r²SCAN+rVV10": 0.88, "HSE06-D3(BJ)": 0.95, "rev-vdW-DF2": 0.95, "RPBE": 1.06, "ωB97M-V": 1.15}, "agreement": "The slab's 4 methods with dispersion span 0.27 eV, or 31% of r²SCAN+rVV10's value.", "zero_point_term_to_add_eV": {"r²SCAN+rVV10": 0.01}}, {"quantity": "saddle's energy from the gas", "definition": "The energy of the saddle less that of the reactants apart. It's negative where the saddle lies below the gas's level.", "eV": {"r²SCAN+rVV10": 0.7, "HSE06-D3(BJ)": 0.75, "rev-vdW-DF2": 0.81, "RPBE": 1.09, "ωB97M-V": 0.93}, "agreement": "The slab's 4 methods with dispersion agree on the sign, and span 0.23 eV, or 33% of r²SCAN+rVV10's value. RPBE, without dispersion, has the same sign as r²SCAN+rVV10.", "zero_point_term_to_add_eV": {"r²SCAN+rVV10": 0.08}}, {"quantity": "reverse barrier", "definition": "The energy of the saddle less that of the path's end.", "eV": {"r²SCAN+rVV10": 1.33, "HSE06-D3(BJ)": 1.39, "rev-vdW-DF2": 1.3, "RPBE": 1.39, "ωB97M-V": 1.6}, "agreement": "The slab's 4 methods with dispersion span 0.30 eV, or 23% of r²SCAN+rVV10's value.", "zero_point_term_to_add_eV": {"r²SCAN+rVV10": -0.1}}, {"quantity": "largest rise", "definition": "Each method's own largest rise from one state to a later one, between the reactants and the products, among the states that it calculated. In r²SCAN+rVV10 it's from the path's start to the saddle.", "eV": {"r²SCAN+rVV10": 0.88, "HSE06-D3(BJ)": 0.95, "rev-vdW-DF2": 0.95, "RPBE": 1.09, "ωB97M-V": 1.15}, "agreement": "The slab's 4 methods with dispersion span 0.27 eV, or 31% of r²SCAN+rVV10's value.", "zero_point_term_to_add_eV": {"r²SCAN+rVV10": 0.01}}, {"quantity": "adsorption energy", "definition": "The energy of the path's start less that of the reactants apart. It's negative where the gas binds, before it reacts. Only places near the reacting sites were searched.", "eV": {"r²SCAN+rVV10": -0.18, "HSE06-D3(BJ)": -0.2, "rev-vdW-DF2": -0.13, "RPBE": 0.03, "ωB97M-V": -0.22}, "agreement": "The slab's 4 methods with dispersion agree on the sign, and span 0.09 eV, or 50% of r²SCAN+rVV10's value.", "zero_point_term_to_add_eV": {"r²SCAN+rVV10": 0.07}}, {"quantity": "reaction energy", "definition": "The energy of the products apart less that of the reactants apart. It's negative where the step releases energy. The surface after was relaxed from this path's end, and may not be in its lowest form.", "eV": {"r²SCAN+rVV10": -0.26, "HSE06-D3(BJ)": -0.24, "rev-vdW-DF2": -0.23, "RPBE": -0.42, "ωB97M-V": -0.25}, "agreement": "The slab's 4 methods with dispersion agree on the sign, and span 0.03 eV, or 12% of r²SCAN+rVV10's value. RPBE, without dispersion, has the same sign as r²SCAN+rVV10.", "zero_point_term_to_add_eV": {"r²SCAN+rVV10": 0.14}}, {"quantity": "reaction energy to the lowest product found", "definition": "The same equation's energy, to the lowest product of a separate search over sites and conformers, which a learned potential proposed and DFT relaxed. No path to that product was calculated. This case's series take this value. In it In6 is bonded to H130, N17, N20 and N16; H130 is bonded to In6.", "eV": {"r²SCAN+rVV10": -0.35, "HSE06-D3(BJ)": -0.34, "rev-vdW-DF2": -0.31, "RPBE": -0.52, "ωB97M-V": -0.35}, "agreement": "The slab's 4 methods with dispersion agree on the sign, and span 0.04 eV, or 11% of r²SCAN+rVV10's value. RPBE, without dispersion, has the same sign as r²SCAN+rVV10."}, {"quantity": "reaction energy before anything leaves", "definition": "The energy of the path's end less that of the reactants apart.", "eV": {"r²SCAN+rVV10": -0.63, "HSE06-D3(BJ)": -0.63, "rev-vdW-DF2": -0.49, "RPBE": -0.3, "ωB97M-V": -0.67}, "agreement": "The slab's 4 methods with dispersion agree on the sign, and span 0.18 eV, or 29% of r²SCAN+rVV10's value. RPBE, without dispersion, has the same sign as r²SCAN+rVV10.", "zero_point_term_to_add_eV": {"r²SCAN+rVV10": 0.18}}, {"quantity": "desorption energy of what leaves", "definition": "The energy of the products apart less that of the path's end. It includes the surface's relaxation afterwards, and no barrier to it was searched for.", "eV": {"r²SCAN+rVV10": 0.37, "HSE06-D3(BJ)": 0.39, "rev-vdW-DF2": 0.26, "RPBE": -0.12, "ωB97M-V": 0.42}, "agreement": "The slab's 4 methods with dispersion agree on the sign, and span 0.16 eV, or 43% of r²SCAN+rVV10's value. RPBE, without dispersion, has the opposite sign to r²SCAN+rVV10.", "zero_point_term_to_add_eV": {"r²SCAN+rVV10": -0.04}}], "rate_constants": {"about": "log₁₀ of rates in s⁻¹ over one saddle at one site, by harmonic transition-state theory. Each takes its method's energies, and r²SCAN+rVV10's quantum vibrations of the atoms that the zero-point terms cover, with those under 50 cm⁻¹ raised to that. The spread is that of the methods with dispersion. It isn't the whole error, since tunnelling, other paths, anharmonic motion and the other atoms' entropy are left out. None is given where a barrier is too low for the theory, or from a molecule that the method binds by under 3kT. They haven't been checked against measurements, and aren't rates of growth or etching.", "tables": [{"of": "From the gas over the saddle. It's for a free site and an ideal gas at 1 Torr, and holds while adsorbed molecules mostly desorb again. None is given where they would mostly fill the site.", "rates": [{"celsius": 400, "log10_per_second": {"r²SCAN+rVV10": -2.4, "HSE06-D3(BJ)": -2.8, "rev-vdW-DF2": -3.3, "RPBE": -5.4, "ωB97M-V": -4.1}, "spread_in_decades": 1.7}, {"celsius": 550, "log10_per_second": {"r²SCAN+rVV10": -1.4, "HSE06-D3(BJ)": -1.8, "rev-vdW-DF2": -2.1, "RPBE": -3.9, "ωB97M-V": -2.8}, "spread_in_decades": 1.4}, {"celsius": 700, "log10_per_second": {"r²SCAN+rVV10": -0.8, "HSE06-D3(BJ)": -1.0, "rev-vdW-DF2": -1.3, "RPBE": -2.8, "ωB97M-V": -1.9}, "spread_in_decades": 1.1}]}, {"of": "Backwards from the path's end over the saddle. The molecule can desorb instead, so this doesn't rank gases by how readily they react.", "rates": [{"celsius": 400, "log10_per_second": {"r²SCAN+rVV10": 2.1, "HSE06-D3(BJ)": 1.7, "rev-vdW-DF2": 2.3, "RPBE": null, "ωB97M-V": 0.1}, "spread_in_decades": 2.2}, {"celsius": 550, "log10_per_second": {"r²SCAN+rVV10": 3.8, "HSE06-D3(BJ)": 3.5, "rev-vdW-DF2": 3.9, "RPBE": null, "ωB97M-V": 2.2}, "spread_in_decades": 1.7}, {"celsius": 700, "log10_per_second": {"r²SCAN+rVV10": 4.9, "HSE06-D3(BJ)": 4.7, "rev-vdW-DF2": null, "RPBE": null, "ωB97M-V": 3.6}}]}]}, "states": {"about": "All of these are r²SCAN+rVV10's, unless a key names another method. An atom's number is its place in the cell, and a bonded neighbour is any atom within about 1.3 times the sum of the covalent radii, which at a saddle can be a mere contact. Energies count from the surface before the step, with any arriving gas far away. An imaginary wavenumber is from DFT's curvature along a direction that the optimiser's model gave, so its size is a lower limit. Stiff vibrations are the harmonic ones above 1300 cm⁻¹, of the atoms around the reacting bonds alone. A slab's gap and edges are those of the whole thin slab at its k-points, surface states and underside included, so they aren't the material's own. Those points omit Γ, so they can overstate even the slab's gap, and serve only to compare states. Where a molecule has no bound empty level, its LUMO is a state of its box. The dipole is the whole cell's, and is positive where its positive end is on top.", "in_order": [{"state": "the surface before the step", "is": "a minimum", "lengths_Å": {"In6–C126": 2.17}, "stiff_vibrations_per_cm": [1440, 1446, 3040, 3124, 3140], "bonded_neighbours_Å": {"In6": "C126 2.17, N17 2.19, N16 2.21, N20 2.21", "C126": "H129 1.09, H128 1.09, H127 1.09, In6 2.17"}, "bader_charges_e": {"In6": 1.44, "C126": -0.38}, "gap_eV": {"r²SCAN+rVV10": 1.37, "HSE06-D3(BJ)": 1.99}, "band_edges_from_the_vacuum_eV": {"r²SCAN+rVV10": {"highest_filled": -6.52, "lowest_empty": -5.15}, "HSE06-D3(BJ)": {"highest_filled": -6.97, "lowest_empty": -4.98}}, "dipole_e_Å": 0.85}, {"state": "the arriving gas", "is": "a molecule of H₂", "lengths_Å": {"H130–H131": 0.74}, "stiff_vibrations_per_cm": [4431], "bonded_neighbours_Å": {"H130": "H131 0.74", "H131": "H130 0.74"}, "bader_charges_e": {"H130": 0.0, "H131": 0.0}, "homo_lumo_gap_eV": {"r²SCAN+rVV10": 10.91, "HSE06-D3(BJ)": 11.49}}, {"state": "the path's start", "is": "a minimum", "energy_eV": -0.18, "lengths_Å": {"H131–C126": 3.29, "H130–H131": 0.75, "In6–C126": 2.17, "H130–In6": 4.51}, "stiff_vibrations_per_cm": [1443, 1447, 3040, 3122, 3134, 4277], "bonded_neighbours_Å": {"In6": "C126 2.17, N17 2.19, N20 2.21, N16 2.21", "C126": "H127 1.09, H129 1.09, H128 1.09, In6 2.17", "H130": "H131 0.75", "H131": "H130 0.75"}, "bader_charges_e": {"In6": 1.44, "C126": -0.38, "H130": 0.01, "H131": 0.0, "sum over the atoms from the gas": 0.01}, "gap_eV": {"r²SCAN+rVV10": 1.37, "HSE06-D3(BJ)": 2.0}, "dipole_e_Å": 0.92}, {"state": "the saddle", "is": "a saddle", "energy_eV": 0.7, "lengths_Å": {"H131–C126": 1.5, "H130–H131": 0.97, "In6–C126": 2.34, "H130–In6": 3.09}, "angles_deg": {"H130–H131–C126": 162, "In6–C126–H131": 73}, "imaginary_wavenumber_per_cm": 966, "stiff_vibrations_per_cm": [1388, 1444, 1470, 1610, 2944, 3070, 3146], "bonded_neighbours_Å": {"In6": "N20 2.14, N17 2.15, N16 2.17, C126 2.34", "C126": "H127 1.09, H129 1.09, H128 1.10, In6 2.34", "H130": "H131 0.97, In10 1.95", "H131": "H130 0.97"}, "bader_charges_e": {"In6": 1.52, "C126": -0.43, "H130": -0.33, "H131": 0.23}, "gap_eV": {"r²SCAN+rVV10": 1.37, "HSE06-D3(BJ)": 1.99}, "dipole_e_Å": 0.98, "other_bonds_since_the_reactants": "In10–H130 formed"}, {"state": "the path's end", "is": "a minimum", "energy_eV": -0.63, "lengths_Å": {"H131–C126": 1.09, "H130–H131": 2.51, "In6–C126": 2.89, "H130–In6": 4.07}, "bonded_neighbours_Å": {"In6": "N20 2.10, N17 2.11, N16 2.13", "C126": "H129 1.09, H127 1.09, H131 1.09, H128 1.09", "H130": "In10 1.73", "H131": "C126 1.09"}, "bader_charges_e": {"In6": 1.51, "C126": -0.08, "H130": -0.34, "H131": 0.02}, "gap_eV": {"r²SCAN+rVV10": 1.37, "HSE06-D3(BJ)": 1.99}, "dipole_e_Å": 0.95, "other_bonds_since_the_reactants": "In10–H130 formed"}, {"state": "the surface after the step", "is": "a minimum", "lengths_Å": {"H130–In6": 4.09}, "stiff_vibrations_per_cm": [1769], "bonded_neighbours_Å": {"In6": "N20 2.09, N17 2.10, N16 2.12", "H130": "In10 1.73"}, "bader_charges_e": {"In6": 1.47, "H130": -0.34}, "gap_eV": {"r²SCAN+rVV10": 1.36, "HSE06-D3(BJ)": 1.98}, "band_edges_from_the_vacuum_eV": {"r²SCAN+rVV10": {"highest_filled": -6.62, "lowest_empty": -5.26}, "HSE06-D3(BJ)": {"highest_filled": -7.07, "lowest_empty": -5.08}}, "dipole_e_Å": 0.76, "other_bonds_since_the_reactants": "In10–H130 formed"}, {"state": "the leaving gas", "is": "a molecule of CH₄", "lengths_Å": {"H131–C126": 1.09}, "bonded_neighbours_Å": {"C126": "H129 1.09, H128 1.09, H131 1.09, H127 1.09", "H131": "C126 1.09"}, "bader_charges_e": {"C126": 0.02, "H131": 0.0}, "homo_lumo_gap_eV": {"r²SCAN+rVV10": 9.73, "HSE06-D3(BJ)": 10.18}}]}, "structures": {"about": "Positions in Å of the reacting groups and the atoms that hold them, with the vacuum along +z. The slab is periodic in its plane, so two bonded atoms may be printed a cell apart. The minima and saddles are r²SCAN+rVV10's.", "the path's start": "In6 4.06 3.54 17.42; In10 4.08 7.08 16.92; N16 5.13 1.80 16.56; N17 2.04 3.54 16.58; N20 5.12 5.28 16.57; C126 4.09 3.50 19.59; H127 3.19 3.97 19.98; H128 4.13 2.47 19.94; H129 4.98 4.02 19.96; H130 4.09 7.53 19.51; H131 4.19 6.79 19.53", "the saddle": "In6 4.08 3.61 17.23; In10 4.08 7.03 17.16; N16 5.11 1.81 16.59; N17 2.03 3.55 16.57; N20 5.16 5.30 16.47; C126 4.05 3.84 19.56; H127 3.09 3.97 20.06; H128 4.20 2.75 19.49; H129 4.88 4.19 20.17; H130 3.95 6.19 18.91; H131 4.00 5.23 18.98", "the path's end": "In6 4.08 3.57 16.95; In10 4.07 7.10 17.40; N16 5.14 1.77 16.56; N17 2.01 3.54 16.56; N20 5.13 5.34 16.56; C126 4.07 3.54 19.83; H127 3.03 3.32 19.60; H128 4.75 2.78 19.43; H129 4.18 3.52 20.92; H130 4.11 7.01 19.13; H131 4.36 4.54 19.50"}, "run_times": ["relaxations with the learned potential PET-MAD and D3(BJ) (129 atoms): 36 s on 8 vCPUs (AMD EPYC).", "search for the step's paths with the learned potential PET-MAD and D3(BJ), 2 runs (131 atoms): 564 to 1,877 s each on 16 vCPUs (AMD EPYC, Intel Xeon).", "r²SCAN+rVV10 relaxation in our DFT code, with the learned potential PET-MAD choosing the steps, 5 runs (126 to 131 atoms): 77 to 157 s each on 16 vCPUs (AMD EPYC, Intel Xeon, Intel Xeon 6975P-C).", "r²SCAN+rVV10 single point in our DFT code, with a search for lower electronic states, 8 runs (126 to 131 atoms): 140 to 613 s each on 16 vCPUs (AMD EPYC, Intel Xeon, Intel Xeon 6975P-C).", "r²SCAN+rVV10 relaxation of a molecule in our DFT code, with the learned potential PET-MAD choosing the steps, 2 runs (2 to 5 atoms): 26 to 30 s each on 8 vCPUs (AMD EPYC).", "r²SCAN+rVV10 single point of a molecule in our DFT code, with a search for lower electronic states, 2 runs (2 to 5 atoms): 32 to 46 s each on 8 vCPUs (AMD EPYC, Intel Xeon).", "r²SCAN+rVV10 search for saddles and their ends in our DFT code, with the learned potential PET-MAD choosing the steps (131 atoms): 1,393 s on 16 vCPUs (Intel Xeon).", "search for the lowest product with the learned potential PET-MAD and D3(BJ), 2 runs (131 atoms): 178 to 245 s each on 16 vCPUs (AMD EPYC).", "rev-vdW-DF2 single point in our DFT code, with a search for lower electronic states, 2 runs (126 to 129 atoms): 158 to 409 s each on 16 vCPUs (AMD EPYC, Intel Xeon).", "RPBE single point in our DFT code, with a search for lower electronic states, 2 runs (126 to 129 atoms): 111 to 162 s each on 16 vCPUs (AMD EPYC, Intel Xeon).", "HSE06-D3(BJ) single point in our DFT code, with a search for lower electronic states (126 atoms): 34 s on one H100.", "ωB97M-V single point in our DFT code, with a search for lower electronic states (126 atoms): 80 s on one H100.", "rev-vdW-DF2 single point of a molecule in our DFT code, with a search for lower electronic states, 2 runs (2 to 5 atoms): 13 to 28 s each on 8 vCPUs (Intel Xeon).", "RPBE single point of a molecule in our DFT code, with a search for lower electronic states, 2 runs (2 to 5 atoms): 9 s each on 8 vCPUs (Intel Xeon).", "HSE06-D3(BJ) single point of a molecule in our DFT code, with a search for lower electronic states, 2 runs (2 to 5 atoms): 13 to 16 s each on 8 vCPUs (AMD EPYC, Intel Xeon).", "ωB97M-V single point of a molecule in our DFT code, with a search for lower electronic states, 2 runs (2 to 5 atoms): 52 to 67 s each on 8 vCPUs (AMD EPYC, Intel Xeon).", "HSE06-D3(BJ) single point in our DFT code, with a search for lower electronic states (129 atoms): 1,217 s on 16 vCPUs (AMD EPYC).", "a run of our DFT code that needed more memory (129 atoms): 1,442 s on 16 vCPUs (AMD EPYC).", "ωB97M-V single point in our DFT code, with a search for lower electronic states (129 atoms): 4,291 s on 32 vCPUs (AMD EPYC 9755).", "rev-vdW-DF2 single points on 4 structures in our DFT code, with a search for lower electronic states (131 atoms): 760 s on 16 vCPUs (AMD EPYC).", "RPBE single points on 4 structures in our DFT code, with a search for lower electronic states (131 atoms): 361 s on 16 vCPUs (AMD EPYC).", "HSE06-D3(BJ) single points on 4 structures in our DFT code, with a search for lower electronic states (131 atoms): 120 s on one H100.", "ωB97M-V single points on 4 structures in our DFT code, with a search for lower electronic states (131 atoms): 340 s on one H100.", "r²SCAN+rVV10 force constants by finite differences in our DFT code, 5 runs (126 to 131 atoms): 555 to 2,642 s each on 16 vCPUs (AMD EPYC, Intel Xeon).", "r²SCAN+rVV10 force constants by finite differences in our DFT code, 2 runs (2 to 5 atoms): 34 to 129 s each on 8 vCPUs (AMD EPYC, Intel Xeon)."]}